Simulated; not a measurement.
{"fragment": "Al(CH3CH(CH2)CH3)2(Me-amd)", "formula": "AlC12H27N2", "abbreviations": {"CH3CH(CH2)CH3": "isobutyl, C4H9", "Me-amd": "N,N'-dimethylacetamidinate, C4H9N2"}, "face": "NiAl(100)", "about": "Part of a network of reactions for the thermal atomic layer deposition of NiAl on itself. The slab was cut from the crystal at rev-vdW-DF2's lattice (a = 2.881 Å), and is 8.6 Å thick, with its lowest 57% of atoms held and Al outermost. In rev-vdW-DF2 its surface energy is 26% above that of the lowest face that was tried, (110), at chemical potentials midway between those of the film's equilibria with its two neighbouring solids. In rev-vdW-DF2's tests of this slab with Cl, CO and an adatom, a finer k-mesh than the energies' moved an energy of adsorption by up to 0.02 eV (1.4%), a wider cell (where the site was the same) by 0.007 eV (0.4%), and more held layers by 0.03 eV (1.9%), where the percentages are of those energies' mean size.", "method": "Plane-wave PAW DFT. rev-vdW-DF2 made the structures and vibrations, from starts that learned potentials proposed, and r²SCAN+rVV10, optB88-vdW and RPBE are single points on those structures. optB88-vdW is close kin to rev-vdW-DF2, so their agreement shows little, and RPBE has no dispersion, so it binds large fragments too weakly. A star marks what is adsorbed. Each fragment is alone in its cell on a clean face, where a film that grows is crowded and rough. Energies are electronic, with no zero-point energy unless they say so. The slab is Al72Ni54, with its lowest 72 atoms held, in a cell of 1.49 nm² by 27.5 Å, with a dipole correction. Its k-mesh is 2×2 shifted for structures and 3×3 shifted for energies, which are extrapolated from a Gaussian smearing of 0.2 eV. Each energy had a search for lower electronic states. rev-vdW-DF2's also tested for a magnet, and the other methods have spin only where it found one. Free molecules and solids were relaxed in rev-vdW-DF2 too, in cells and meshes of their own, and each method has one cutoff for them and the slab. Atoms count as bonded within 1.22 times the sum of their covalent radii plus 0.1 Å, and hollows of different stacking aren't told apart. Wavenumbers are with the slab held still, so by the reduced mass the stretch of a bond to one of its atoms is too low, by up to about half where that atom is much the lighter.", "search": "The learned potential PET-MAD relaxed 112 starts, which were made by docking it at random sites. It then tried 96 changes to the lowest. Another learned potential relaxed 144 more starts. DFT relaxed 5 of the proposed structures. Its state came from none of those searches' starts, but from a second search or a saddle's descent.", "known_errors": ["Against 9 binding energies of H, O and small molecules on Ru, Rh and Ir, derived from measurements, the mean absolute error was 0.33 eV (29% of the mean size) in rev-vdW-DF2, 0.49 (43%) in r²SCAN+rVV10, 0.33 (29%) in optB88-vdW and 0.29 (25%) in RPBE. In rev-vdW-DF2, all of them were too strong. RPBE's error is mostly that of NH₃ and two alkanes, which it binds too weakly or not at all. In rev-vdW-DF2, 7 differences between them of over 0.2 eV (0.61 on average) were 25% off, and 100% had the right sign. So rev-vdW-DF2 missed our pass mark (0.2 eV and 25%, with differences under 50% off and 85% right in sign). Trends between faces are barely tested. No measured case had a halogen, a precursor or a large ligand, or was on Mo or a compound.", "In all 26 whole reactions that were checked against tabulated enthalpies (of metal halides, carbonyls and RuO₄), all four methods put the way from the gaseous precursor to the film too far uphill, by a mean 1.6 to 1.9 eV a molecule (47% to 57% of the mean size). Their spread doesn't show this error, and how it's shared among the steps is unknown.", "A random 75 early fragments were searched again, about three times as hard and from another seed. In rev-vdW-DF2 that found a state over 0.1 eV lower (3% of a mean formation energy) in 6 of them, by at most 0.8 eV. The larger ones among them had had about 50 to 65 starts on PET-MAD, where later ones have 112."], "first_starts_that_became_something_else_on_PET-MAD": {"Al(CH3CH(CH2)CH3)(Me-amd)* + CH3CH(CH2)CH3*": 21, "Al(Me-amd)* + 2 CH3CH(CH2)CH3*": 1}, "adsorption_energy_eV": {"reaction": "Al(CH3CH(CH2)CH3)2(Me-amd)(g) → Al(CH3CH(CH2)CH3)2(Me-amd)*", "rev-vdW-DF2": -3.08, "r²SCAN+rVV10": -3.36, "optB88-vdW": -3.22, "RPBE": -0.69, "range": "2.67 eV, 103% of their mean size (0.28 eV without RPBE)", "signs": "agree"}, "formation_energy_eV": {"reaction": "Al(solid) + 12 CH4(g) + 2 NH3(g) → Al(CH3CH(CH2)CH3)2(Me-amd)* + 13.5 H2(g)", "rev-vdW-DF2": 5.36, "r²SCAN+rVV10": 6.28, "optB88-vdW": 4.87, "RPBE": 10.14, "range": "5.27 eV, 79% of their mean size (1.41 eV without RPBE)", "signs": "agree"}, "desorption": {"about": "Whole, by detailed balance with an ideal gas, assuming that every collision sticks with no barrier, on 15 sites a nm². It may react sooner. The adsorbate's atoms vibrate harmonically on a rigid slab, with imaginary modes and those under 50 cm⁻¹ raised to that, which understates the entropy of what is loosely bound.", "°C": [200, 300, 400], "rev-vdW-DF2_zero_point_change_on_adsorbing_eV": 0.01, "free_energy_of_adsorption_at_10_Pa_eV": {"rev-vdW-DF2": [-1.31, -0.94, -0.58], "r²SCAN+rVV10": [-1.6, -1.23, -0.86], "optB88-vdW": [-1.46, -1.09, -0.72]}, "log10_rate_constant_per_s": {"rev-vdW-DF2": [-10.3, -4.6, -0.7], "r²SCAN+rVV10": [-13.3, -7.1, -2.8], "optB88-vdW": [-11.8, -5.9, -1.7], "range": [3.0, 2.5, 2.1]}, "unbound_at_this_structure_or_too_weakly_bound_for_a_rate_in": ["RPBE"]}, "in_rev-vdW-DF2": {"bonded": "Al to 2 Al; H to 1 Al; N to 1 Al; C to 1 Al; N to 2 Al", "bonds_to_the_slab_Å": {"Al1–Al(s)": [2.63, 3.08], "H17–Al(s)": [2.0], "N32–Al(s)": [1.98], "C33–Al(s)": [2.13], "N38–Al(s)": [2.0, 2.06]}, "own_bonds_Å": {"Al1–C2": 2.01, "C2–C5": 1.54, "C5–C7": 1.53, "C5–C11": 1.53, "Al1–C15": 2.07, "C15–C18": 1.56, "C18–C20": 1.53, "C18–C24": 1.53, "Al1–N32": 2.07, "C28–N32": 1.49, "N32–C33": 1.51, "C33–C34": 1.52, "C33–N38": 1.55, "N38–C39": 1.49}, "bader_charge_e": -2.02, "bader_charges_e": {"Al1": 2.05, "C2": -0.64, "C5": 0.08, "C7": 0.03, "C11": 0.01, "C15": -0.68, "C18": 0.09, "C20": 0.02, "C24": 0.02, "C28": 0.28, "N32": -1.47, "C33": -0.05, "C34": 0.01, "N38": -1.46, "C39": 0.28}, "work_function_eV": {"clean": 4.24, "with_it": 3.76}, "largest_move_of_a_slab_atom_Å": 0.23, "wavenumbers_cm-1": "38 39 55 63 81 85 91 105 122 130 148 170 198 210 211 230 237 246 249 252 260 279 281 288 293 300 334 336 346 360 376 381 399 414 422 433 512 527 559 603 621 631 667 710 747 796 806 890 901 910 935 936 940 967 973 1000 1012 1035 1042 1045 1060 1064 1098 1100 1121 1133 1136 1150 1154 1165 1184 1231 1286 1300 1304 1311 1337 1346 1348 1358 1364 1378 1385 1393 1396 1419 1426 1426 1427 1431 1434 1437 1442 1444 1445 1448 1449 1454 1460 2592 2770 2899 2901 2904 2906 2911 2913 2918 2919 2924 2933 2942 2965 2967 2970 2971 2972 2974 2982 2985 2987 2993 2998 3002 3011 3063", "poses_and_their_eV_above_it_on_the_structures_mesh": [["Al to 2 Al; H to 1 Al; N to 1 Al; C to 1 Al; N to 2 Al", 0.0], ["Al to 2 Al; N to 1 Al; C to 1 Al; N to 2 Al", 0.34], ["Al to 2 Al; N to 2 Al; C to 1 Al; N to 1 Al", 0.36], ["Al to 4 Al; C to 1 Al (×2); H to 1 Al; N to 2 Al; N to 1 Al", 0.38]], "structure_Å": "Al1 0.00 0.00 2.34; C2 1.05 -0.58 3.96; H3 1.30 0.33 4.55; H4 0.37 -1.16 4.61; C5 2.35 -1.37 3.70; H6 2.26 -1.92 2.73; C7 2.62 -2.42 4.78; H8 1.79 -3.15 4.85; H9 2.73 -1.94 5.77; H10 3.54 -2.99 4.57; C11 3.54 -0.42 3.57; H12 4.46 -0.95 3.29; H13 3.35 0.35 2.80; H14 3.72 0.10 4.53; C15 -0.84 1.88 2.56; H16 -1.93 1.99 2.42; H17 -0.38 2.62 1.84; C18 -0.47 2.54 3.92; H19 0.61 2.40 4.09; C20 -1.23 1.88 5.07; H21 -2.32 2.04 4.96; H22 -0.93 2.31 6.04; H23 -1.05 0.80 5.12; C24 -0.75 4.05 3.90; H25 -0.49 4.52 4.86; H26 -0.17 4.55 3.10; H27 -1.82 4.25 3.70; C28 -0.99 -2.70 2.80; H29 0.10 -2.88 2.83; H30 -1.45 -3.63 2.44; H31 -1.33 -2.49 3.82; N32 -1.27 -1.56 1.88; C33 -2.75 -1.22 1.76; C34 -3.29 -0.56 3.02; H35 -2.78 0.39 3.20; H36 -4.36 -0.33 2.89; H37 -3.19 -1.18 3.93; N38 -3.58 -2.49 1.44; C39 -4.20 -3.16 2.62; H40 -4.95 -2.52 3.12; H41 -3.46 -3.48 3.36; H42 -4.73 -4.06 2.26; Al(s) 1.33 0.10 0.07; Al(s) -0.72 -1.88 0.00; Al(s) -0.72 2.05 -0.04; Al(s) -2.82 0.01 0.02; Al(s) -4.81 -1.95 -0.04; Al(s) -2.86 -3.77 0.01"}, "doubts": ["Some of these results are doubtful; see the notes after them."], "notes_on_the_results": {"doubts": ["In DFT 1 of its 5 starts didn't stay whole, and the lowest of those became Al(CH3CH(CH2)CH3)(Me-amd)* + CH3CH(CH2)CH3*, so this minimum may be a high and short-lived one, whose energy is no guide to how strongly the face binds it."]}, "run_times": ["a search for a fragment's poses with the learned potential PET-MAD (168 atoms): 2,061 s on 16 vCPUs (AMD EPYC).", "relaxations with a learned potential, and not DFT (168 atoms): 60 s on one shared H100.", "rev-vdW-DF2 relaxation of a slab, 6 runs (126 to 168 atoms): 69 to 1,205 s each on 16 vCPUs (AMD EPYC, Intel Xeon).", "rev-vdW-DF2 single point on a slab, with a search for lower electronic states, 3 runs (126 to 168 atoms): 41 to 785 s each on 16 vCPUs (AMD EPYC).", "r²SCAN+rVV10 single point on a slab, with a search for lower electronic states, 2 runs (126 to 168 atoms): 311 to 397 s each on 16 vCPUs (Intel Xeon).", "optB88-vdW single point on a slab, with a search for lower electronic states, 2 runs (126 to 168 atoms): 233 to 259 s each on 16 vCPUs (Intel Xeon).", "RPBE single point on a slab, with a search for lower electronic states, 2 runs (126 to 168 atoms): 196 to 226 s each on 16 vCPUs (Intel Xeon).", "rev-vdW-DF2 force constants of an adsorbate by finite differences in the DFT code, 7 runs (168 atoms): 967 to 2,148 s each on 16 vCPUs (AMD EPYC, Intel Xeon)."]}